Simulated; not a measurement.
{"formula": "TlTi2(PO4)3", "space_group": "R-3c", "property": "band gap", "method": {"name": "HSE06, without phonons or spin–orbit coupling, but for the values that name the coupling", "program": "dft"}, "notes": ["HSE06's band edges were sought on its k-mesh, at points where the ground state's bands lie at or near their edges, and where its own levels pointed to a narrower gap. So a place that symmetry doesn't fix is usually taken from those bands, and is only rough.", "The change that spin–orbit coupling makes to the gap is from HSE06 made self-consistent with it.", "Coordinates of k are in the reciprocal axes of the conventional cell."], "structure": {"cell": {"a": 8.349, "c": 23.611}, "sites": [["Tl", "6b", 0, 0, 0], ["Ti", "12c", 0, 0, 0.1512], ["P", "18e", 0.2801, 0, 0.25], ["O", "36f", 0.0311, 0.2004, 0.8984], ["O", "36f", 0.0635, 0.2113, 0.1993]], "relaxed_in": "r²SCAN", "starting_structure": "a calculated one from the Materials Cloud three-dimensional crystals database, as copied in the data set Massive Atomic Diversity"}, "values": {"band_gap_eV": 4.11, "gap_type": "indirect", "valence_top_at": "zone-boundary point k = (0, 0.5, 1)", "conduction_bottom_at": "near k = (0.24, 0.02, 0.61)", "least_direct_gap_eV": 4.14, "least_direct_gap_at": "zone-boundary point k = (0, 0.5, 1)", "band_gap_with_spin_orbit_eV": 4.1, "gap_type_with_spin_orbit": "indirect, but nearly direct", "least_direct_gap_with_spin_orbit_eV": 4.13}, "ground_state": {"method": "r²SCAN", "program": "dft", "energy_above_hull_meV_per_atom": 0, "band_gap_eV": 3.04, "band_gap_with_spin_orbit_eV": 3.03, "magnetic_order": "none"}, "notes_on_the_results": {"on_the_method": {"known_error": "In our tests on 35 oxides of early transition metals to which it gave over 4 eV, HSE06's gap was always wider than the measured one, mostly an edge of absorption, by 1.0 eV on average."}}, "run_times": {"this_property": ["HSE06 single point with band energies, 2 runs (36 atoms): 26 s (2×2×2 k-mesh, bands at 1 k-point) and 49 s (16 k-points, bands at 4 k-points) on 16 vCPUs (AMD EPYC).", "HSE06+SOC single point with band energies (36 atoms, 2×2×2 k-mesh, bands at 1 k-point): 2.4 min on 32 vCPUs (AMD EPYC).", "Together these used 96 vCPU-minutes."]}}